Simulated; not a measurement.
{"formula": "NaPtAuO4", "space_group": "Imma", "property": "band gap", "method": {"name": "HSE06, without phonons or spin–orbit coupling, but for the values that name the coupling", "program": "dft", "known_error": "We have no test on such crystals, and in our tests on nine compounds of Pd, Pt or Ir without moments, none an oxide, fluoride or chloride, HSE06 missed the measured gap by 0.3 eV on average, either way."}, "notes": ["HSE06's band edges were sought on its k-mesh, at points where the ground state's bands lie at or near their edges, and where its own levels pointed to a narrower gap. So a place that symmetry doesn't fix is usually taken from those bands, and is only rough.", "The change that spin–orbit coupling makes to the gap is from HSE06 made self-consistent with it.", "Coordinates of k are in the reciprocal axes of the conventional cell."], "structure": {"cell": {"a": 6.196, "b": 6.152, "c": 9.981}, "sites": [["Na", "4e", 0, 0.25, 0.5966], ["Pt", "4c", 0.25, 0.25, 0.25], ["Au", "4a", 0, 0, 0], ["O", "8h", 0, 0.0442, 0.275], ["O", "8i", 0.2064, 0.25, 0.0508]], "relaxed_in": "r²SCAN", "starting_structure": "a calculated one from the Alexandria database"}, "values": {"band_gap_eV": 0.77, "gap_type": "indirect", "valence_top_at": "zone-boundary point k = (0, 0.5, 0.5)", "conduction_bottom_at": "near k = (0.5, 0.25, 0.13)", "least_direct_gap_eV": 0.9, "least_direct_gap_at": "near k = (0, 0.33, 0.25)", "band_gap_with_spin_orbit_eV": 0.83, "conduction_bottom_with_spin_orbit_at": "near k = (0.44, 0.28, 0)", "least_direct_gap_with_spin_orbit_eV": 0.94}, "ground_state": {"method": "r²SCAN", "program": "dft", "energy_above_hull_meV_per_atom": 75, "band_gap_eV": 0.0, "band_gap_with_spin_orbit_eV": 0.0, "magnetic_order": "none"}, "notes_on_the_results": {"notes": ["The structure was relaxed as a metal's, since r²SCAN leaves it no gap."]}, "run_times": {"this_property": ["HSE06 single point with band energies, 2 runs (14 atoms, 75 k-points): 32 s (bands at 7 k-points) and 36 s (bands at 9 k-points) on 16 vCPUs (Intel Xeon).", "HSE06 single point (14 atoms, 75 k-points): 32 s on 16 vCPUs (Intel Xeon).", "r²SCAN+SOC single point with band energies (14 atoms, 144 k-points, with a search for the band edges over many further k-points): 25 s on 16 vCPUs (Intel Xeon).", "HSE06+SOC single point with band energies, 2 runs (14 atoms, 75 k-points): 2.5 min (bands at 9 k-points) and 4.0 min (bands at 4 k-points) on 32 vCPUs (Intel Xeon).", "Together these used 4.0 vCPU-hours."]}}